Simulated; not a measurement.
{"formula": "Sr2CaO3", "space_group": "P-3m1", "property": "doping limits", "method": {"name": "r²SCAN supercells of the charged native defects, at one k-point, corrected for their size, and set against HSE06's band edges", "program": "VASP 6.6.1, with our DFT code for the band edges and the permittivity, and pydefect 0.10.1 for the correction", "known_error": "Where two crystals' limits differed by 0.75 eV or more, the one with the lower value had reached the higher measured carrier density in 26 of 26 p-type pairs, mostly against three oxides, and 36 of 47 n-type ones, and in wide gaps the limits can be too hopeful by 0.7 eV or more."}, "notes": ["The limits are from vacancies of Sr, Ca and O; interstitial Sr, Ca and O; the antisites O on Sr, O on Ca, Sr on O and Ca on O. Net charges are in brackets, with any spin. With its electrons paired, each is taken at its usual charges, or, if it has none, at growing charges of both signs, up to one that is too great for it, and beyond 4 only as far as its ions' full charges lead. Unpaired electrons are tried where one of those states has a level for them. A listed state needn't be the defect's stable one anywhere in the gap, and at a high charge may include carriers that the host traps beside it. The supercell has 54 atoms, and its images lie 10.7 Å apart. There, at one mean-value k-point, away from Γ, VASP relaxed 79 defect structures with PBEsol, and then, with r²SCAN, each defect's best at each charge that it held. A relaxation stops, often at its first step in the second functional, once it is predicted to gain under 4 meV more in the first or 8 meV in the second, and that gain is counted. One that runs out of steps may have up to 50 meV left. The size correction (after Kumagai and Oba) uses a static permittivity of 16.2 to 16.4 by axis.", "A limit is the Fermi level at which the first of these native defects costs nothing, and says nothing of whether a dopant dissolves or is shallow.", "The remaining notes are on the crystal's structure and ground state.", "The gap in r²SCAN is typically 20 to 30% too narrow, by our tests."], "caution": "Some of these results are doubtful; see the notes after them.", "values": {"host_band_gap_eV": 4.87, "p_type_limit_above_valence_band_eV": 0.15, "n_type_limit_below_conduction_band_eV": -0.19, "growth_for_these_limits": "the best for each doping", "are_only_lower_bounds": true}, "structure": {"cell": {"a": 3.561, "c": 8.746}, "sites": [["Sr", "2d", "1/3", "2/3", 0.327], ["Ca", "1a", 0, 0, 0], ["O", "1b", 0, 0, 0.5], ["O", "2d", "1/3", "2/3", 0.8459]], "relaxed_in": "r²SCAN", "starting_structure": "a calculated one from the Open Quantum Materials Database"}, "ground_state": {"method": "r²SCAN", "program": "our DFT code", "energy_above_hull_meV_per_atom": 25, "magnetic_order": "none"}, "notes_on_the_results": {"notes": ["Aligned by the mean electrostatic potential, HSE06's valence-band top lies 0.74 eV below r²SCAN's, and its conduction-band bottom 0.32 eV above r²SCAN's, whose gap is 3.81 eV with the supercell's settings. The chemical potentials are bounded by the crystal's competing phases, calculated in our DFT code with r²SCAN at 0 K, and by O₂ at 1000 K and 1 bar, with free energies from CODATA and the NIST-JANAF tables. Any lower form of its own formula is ignored. These energies put the crystal 25 meV per atom above its competing phases of other formulas, which is within the functional's error, so it is taken as level with them, which narrows the chemical potentials' range or fixes them.", "p-type limit: 0.15 eV, counted from the valence-band top into the gap. With the Fermi level there, the O vacancy (2+) costs nothing. This is with chemical potentials, counted from the elements at 0 K, of −4.85 eV for Sr, −5.34 eV for Ca and −1.10 eV for O, in equilibrium with O₂ gas at 1000 K and 1 bar, solid CaO from the Materials Project and solid SrO from the Materials Project.", "In that growth, with the Fermi level at the valence-band top, the formation energies, in the order in which the donors would pin it, are −0.30 eV for the O vacancy (2+), 3.48 eV for Ca on O (4+), 3.61 eV for Sr on O (4+), 2.25 eV for interstitial Ca (2+), 4.88 eV for Ca on O (3+, spin 1/2), 3.42 eV for interstitial Sr (2+), 5.65 eV for Sr on O (3+, spin 1/2), 1.98 eV for the O vacancy (+, spin 1/2), 4.38 eV for O on Ca (2+), 7.85 eV for Ca on O (2+), 8.89 eV for Sr on O (2+) and 4.57 eV for O on Ca (+, spin 1/2). Around the O vacancy (2+), its 3 nearest Ca (at first 2.46 Å away) move about 0.2 Å outwards, and its 3 nearest Sr (at first 2.55 Å away) move about 0.15 Å outwards.", "n-type limit: −0.19 eV, counted from the conduction-band bottom into the gap, and so inside the band. Only with the Fermi level there would the Sr vacancy (2−) cost nothing. In a gap this wide, the error in that edge leaves it open whether n-type doping is hindered. This is with chemical potentials, counted from the elements at 0 K, of 0.00 eV for Sr, −0.49 eV for Ca and −5.95 eV for O, in equilibrium with elemental Sr, solid CaO from the Materials Project and solid SrO from the Materials Project.", "In that growth, with the Fermi level at the conduction-band bottom, the formation energies, in the order in which the acceptors would pin it, are 0.38 eV for the Sr vacancy (2−), 0.81 eV for the Ca vacancy (2−), 4.79 eV for O on Sr (4−), 5.76 eV for O on Ca (4−), 3.07 eV for interstitial O (2−), 5.50 eV for O on Sr (3−, spin 1/2), 6.33 eV for O on Ca (3−, spin 1/2), 9.95 eV for Ca on O (4−), 9.20 eV for Ca on O (3−, spin 1/2), 9.43 eV for Sr on O (3−, spin 1/2), 6.42 eV for O on Sr (2−), 7.08 eV for O on Ca (2−), 8.32 eV for Sr on O (2−), 9.03 eV for Ca on O (2−), 4.51 eV for the Ca vacancy (−, spin 1/2), 5.17 eV for interstitial O (−, spin 1/2), 8.79 eV for Sr on O (−, spin 1/2), 9.10 eV for Ca on O (−, spin 3/2), 10.02 eV for O on Sr (−, spin 1/2) and 10.44 eV for O on Ca (−, spin 1/2). Where a defect costs more at a greater charge, by these energies it never takes that charge with the Fermi level in the gap. Around the Sr vacancy (2−), its 6 nearest O (at first 2.55 Å away) move about 0.2 Å outwards.", "HSE06 often falls short in a gap this wide. DD-RSH-CAM, a hybrid whose exact exchange follows the crystal's screening in r²SCAN, puts the band edges 6.5 eV apart, by our DFT code and without spin–orbit coupling. In oxides that is often 0.5 eV or more too wide. With its edges in place of HSE06's, the same defects would give a p-type limit of 1.22 eV and an n-type limit of 0.36 eV. In our tests on four oxides and nitrides, published n-type limits lay within about 0.2 eV of DD-RSH-CAM's, and three p-type ones between the two hybrids'.", "O on Sr (2+), O on Sr (+), O on Ca (4+), O on Ca (3+) and the Sr vacancy (−) are left out, since each doesn't hold that charge here, and takes electrons from the valence band or from distant atoms. Sr on O (4−) is left out, since it doesn't hold that charge here, and gives electrons to the conduction band or to distant atoms. Whether a defect holds a charge was tested only in PBEsol or r²SCAN, so a state that is left out might be held with the Fermi level between r²SCAN's band edge and HSE06's. Both limits lie beyond r²SCAN's own band edges, so such a state could pin the Fermi level sooner.", "A self-trapped hole in the perfect crystal, which isn't counted here, costs nothing with the Fermi level 0.35 eV above the valence-band top, so by this method it pins the Fermi level there first."]}, "run_times": {"this_property": ["Our DFT code, r²SCAN single point (6 atoms, 144 k-points): 5 s on 4 vCPUs (AMD EPYC).", "Our DFT code, HSE06 single point with band energies (6 atoms, 81 k-points, bands at 1 k-point): 13 s on 16 vCPUs (AMD EPYC).", "Our DFT code, r²SCAN single point with band energies (6 atoms, 243 k-points, bands at 4 k-points): 5 s on 4 vCPUs (AMD EPYC).", "Our DFT code, r²SCAN DFPT Γ-point phonons, permittivity and Born charges with their ground state (6 atoms, 144 k-points, further k-points of its own for the field's response): 26 s on 4 vCPUs (AMD EPYC).", "pydefect, finite-size charge corrections, 113 runs: 2 to 3 s each on 4 vCPUs (AMD EPYC), summing to 3.9 min.", "Our DFT code, r²SCAN DFPT permittivity and Born charges with their ground state (6 atoms, 144 k-points, further k-points of its own for the field's response): 14 s on 4 vCPUs (AMD EPYC).", "Our DFT code, RPA@r²SCAN dielectric matrix at one q-point with its ground state (6 atoms, 9 k-points, 862 empty bands, 150 eV screening cutoff): 11 s on 4 vCPUs (Intel Xeon).", "Our DFT code, DD-RSH-CAM single point (6 atoms, 81 k-points): 13 s on 16 vCPUs (AMD EPYC).", "Our DFT code, DD-RSH-CAM's screened stand-in single point with band energies (6 atoms, 81 k-points, bands at 1 k-point): 17 s on 16 vCPUs (AMD EPYC).", "Its runs, timed or not, include those on the perfect crystal, and any on an element, but not those behind its hull of competing phases."]}}